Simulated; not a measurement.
{"formula": "LiAl", "space_group": "Fd-3m", "property": "relaxed structure and ground state", "method": {"name": "r²SCAN", "program": "VASP 6.6.1", "in_general": "The crystal is relaxed with density functional theory in VASP, a plane-wave PAW code, using r²SCAN, a meta-GGA functional, with spin. DFT starts from a learned potential's guess (PET-MAD or PET-OMat) where that lies near the starting structure, and from the starting structure too where the guess goes far. A few collinear magnetic orders are tried wherever a moment survives, and the relaxation keeps the starting symmetry unless such an order lowers it. All this is at 0 K, for perfectly ordered crystals, without zero-point energy, spin–orbit coupling, a Hubbard U or long-range dispersion forces. VASP gives the energies, forces and stresses, and our own optimiser moves the atoms and the cell, with the stress corrected for the finite cutoff."}, "structure": {"origin_choice": 2, "cell": {"a": 6.341}, "sites": [["Li", "8a", 0.125, 0.125, 0.125], ["Al", "8b", 0.375, 0.375, 0.375]], "relaxed_in": "r²SCAN", "starting_structure": "a calculated one from the Materials Project", "before_relaxation": {"space_group": "Fd-3m", "origin_choice": 2, "cell": {"a": 6.327}, "sites": [["Li", "8a", 0.125, 0.125, 0.125], ["Al", "8b", 0.375, 0.375, 0.375]]}}, "values": {"volume_Å3_per_atom": 15.93, "density_g_per_cm3": 1.77, "formation_energy_eV_per_atom": -0.192, "cohesive_energy_eV_per_atom": 2.78, "band_gap_eV": 0.0, "magnetic_order": "none"}, "notes_on_the_results": {"notes": ["Relaxed LiAl: space group Fd-3m, 4 atoms in the primitive cell, 15.93 Å³ per atom, 1.77 g/cm³", "Neighbours: Li has 4 Li at 2.75 Å and 10 Al (4 at 2.75 and 6 at 3.17 Å). Al has 10 Li (4 at 2.75 and 6 at 3.17 Å) and 4 Al at 2.75 Å.", "Formation energy: −0.192 eV per atom, from bcc Li (space group Im-3m) and fcc Al (space group Fm-3m).", "Cohesive energy: 2.78 eV per atom, from free atoms. The elements' own are Li 1.58, Al 3.60.", "Magnetism: no moments survive from a start with parallel spins.", "Band gap (r²SCAN): none, as the valence and conduction bands overlap, by at least 0.40 eV. The density of states at the Fermi level, averaged over about 0.1 eV, is 0.16 per eV per atom."]}, "run_times": {"this_calculation": ["VASP, r²SCAN single point (4 atoms, 4×4×4 k-mesh, spin-polarised, light settings): 25 s on 4 vCPUs (AMD EPYC).", "The learned potential PET-OMat, finite-difference Hessian to precondition DFT's relaxation, 2 runs (4 atoms): 9 to 10 s each on 4 vCPUs (Intel Xeon).", "VASP, r²SCAN relaxation, 2 runs (4 atoms, 3 steps): 1.7 min (7×7×7 k-mesh) and 2.9 min (12×12×12 k-mesh) on 4 vCPUs.", "VASP, r²SCAN single point with band energies (4 atoms, 9×9×9 k-mesh, bands at 275 k-points): 2.5 min on 4 vCPUs (AMD EPYC).", "Together these used 32 vCPU-minutes."]}}